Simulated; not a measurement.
{"formula": "K3NaMo2O8", "space_group": "C2/c", "property": "shifts of the vibrations at Γ with pressure", "method": {"name": "harmonic modes at Γ, from force constants by perturbation theory in r²SCAN, in cells with 2% less and more volume, with the shape and atoms relaxed", "program": "The DFT code, with our own scripts for the modes and their slopes", "known_error": "In our tests on 14 insulators without moments, half of 62 measured slopes, all under 10 cm⁻¹ per GPa, were met within 0.4, and nine in ten within 1.1."}, "notes": ["A Grüneisen parameter is −d ln ν/d ln V, and a slope is that times the frequency over the bulk modulus, both at zero pressure and 0 K.", "Under 50 cm⁻¹ neither a Grüneisen parameter nor a slope counts as a value, since a small error in the forces can change them much.", "In our tests, two codes' Grüneisen parameters differed by up to 0.15 for lines above 170 cm⁻¹, and mostly by up to 0.4 for those from 90 to 150, and none under 90 was compared. For a line near 90 cm⁻¹ that pressure softens fast, they were −5.9 and −4.4.", "Polar modes are taken at their transverse frequencies.", "The cell's angles change too, so the axes' changes needn't add up to the volume's.", "The remaining notes are on the crystal's structure and ground state.", "In a wide-gap oxide of Ti, V, Nb, Ta, Mo or W, the gap in r²SCAN is typically 0 to 15% below the measured edge of absorption, by our tests."], "structure": {"cell": {"a": 10.372, "b": 6.02, "c": 15.19, "beta": 89.42}, "sites": [["K", "4e", 0, 0.0665, 0.25], ["K", "8f", 0.1733, 0.473, 0.5844], ["Na", "4a", 0, 0, 0], ["Mo", "8f", 0.1611, 0.4754, 0.8612], ["O", "8f", 0.0733, 0.2259, 0.8764], ["O", "8f", 0.079, 0.3109, 0.4196], ["O", "8f", 0.1751, 0.4425, 0.2503], ["O", "8f", 0.1861, 0.0511, 0.0886]], "relaxed_in": "r²SCAN", "starting_structure": "a measured one from the Crystallography Open Database"}, "values": {"highest_mode_slope_cm-1_per_GPa": 4.6, "highest_mode_gruneisen_parameter": 0.15, "least_gruneisen_parameter_of_modes_from_50_cm-1": null, "modes": [{"frequency_cm-1": 35, "symmetry": "Au", "allowed_in": "infrared", "gruneisen_parameter": null, "slope_cm-1_per_GPa": null, "kinetic_energy_and_motion": "Mo 41%, O 29%, K 23%; shifts MoO₄ groups"}, {"frequency_cm-1": 42, "symmetry": "Bg", "allowed_in": "Raman", "gruneisen_parameter": null, "slope_cm-1_per_GPa": null, "kinetic_energy_and_motion": "O 39%, Mo 34%, K 27%"}, {"frequency_cm-1": 43, "symmetry": "Bu", "allowed_in": "infrared", "gruneisen_parameter": null, "slope_cm-1_per_GPa": null, "kinetic_energy_and_motion": "Mo 41%, O 27%, K 26%; shifts MoO₄ groups"}, {"frequency_cm-1": 45, "symmetry": "Ag", "allowed_in": "Raman", "gruneisen_parameter": null, "slope_cm-1_per_GPa": null, "kinetic_energy_and_motion": "Mo 39%, O 31%, K 30%; shifts MoO₄ groups"}, {"frequency_cm-1": 51, "symmetry": "Ag", "allowed_in": "Raman", "gruneisen_parameter": null, "slope_cm-1_per_GPa": null, "kinetic_energy_and_motion": "O 68%, Mo 20%; turns MoO₄ groups"}, {"frequency_cm-1": 59, "symmetry": "Ag", "allowed_in": "Raman", "gruneisen_parameter": 3.0, "slope_cm-1_per_GPa": 6.0, "kinetic_energy_and_motion": "O 58%, Mo 28%"}, {"frequency_cm-1": 60, "symmetry": "Bg", "allowed_in": "Raman", "gruneisen_parameter": 3.3, "slope_cm-1_per_GPa": 6.7, "kinetic_energy_and_motion": "O 81%; turns MoO₄ groups"}, {"frequency_cm-1": 62, "symmetry": "Au", "allowed_in": "infrared", "gruneisen_parameter": null, "slope_cm-1_per_GPa": null, "kinetic_energy_and_motion": "O 94%; turns MoO₄ groups"}, {"frequency_cm-1": 66, "symmetry": "Bu", "allowed_in": "infrared", "gruneisen_parameter": null, "slope_cm-1_per_GPa": null, "kinetic_energy_and_motion": "O 90%; turns MoO₄ groups"}, {"frequency_cm-1": 67, "symmetry": "Bg", "allowed_in": "Raman", "gruneisen_parameter": 3.9, "slope_cm-1_per_GPa": 8.8, "kinetic_energy_and_motion": "O 55%, K 23%, Mo 23%"}, {"frequency_cm-1": 69, "symmetry": "Ag", "allowed_in": "Raman", "gruneisen_parameter": 3.1, "slope_cm-1_per_GPa": 7.1, "kinetic_energy_and_motion": "O 69%, Mo 20%; turns MoO₄ groups"}, {"frequency_cm-1": 72, "symmetry": "Bg", "allowed_in": "Raman", "gruneisen_parameter": 3.4, "slope_cm-1_per_GPa": 8.3, "kinetic_energy_and_motion": "O 55%, K 24%, Mo 21%"}, {"frequency_cm-1": 76, "symmetry": "Bu", "allowed_in": "infrared", "gruneisen_parameter": 5.2, "slope_cm-1_per_GPa": 13.1, "kinetic_energy_and_motion": "K 68%, O 29%"}, {"frequency_cm-1": 80, "symmetry": "Bu", "allowed_in": "infrared", "gruneisen_parameter": 3.0, "slope_cm-1_per_GPa": 8.1, "kinetic_energy_and_motion": "O 62%, K 33%"}, {"frequency_cm-1": 84, "symmetry": "Bg", "allowed_in": "Raman", "gruneisen_parameter": 3.8, "slope_cm-1_per_GPa": 10.6, "kinetic_energy_and_motion": "K 63%, O 26%"}, {"frequency_cm-1": 89, "symmetry": "Au", "allowed_in": "infrared", "gruneisen_parameter": 1.2, "slope_cm-1_per_GPa": 3.7, "kinetic_energy_and_motion": "Mo 44%, O 38%; shifts MoO₄ groups"}, {"frequency_cm-1": 96, "symmetry": "Ag", "allowed_in": "Raman", "gruneisen_parameter": 2.0, "slope_cm-1_per_GPa": 6.5, "kinetic_energy_and_motion": "O 62%, K 34%; turns MoO₄ groups"}, {"frequency_cm-1": 96, "symmetry": "Bg", "allowed_in": "Raman", "gruneisen_parameter": 1.8, "slope_cm-1_per_GPa": 5.9, "kinetic_energy_and_motion": "K 41%, Mo 31%, O 28%"}, {"frequency_cm-1": 103, "symmetry": "Bu", "allowed_in": "infrared", "gruneisen_parameter": 2.2, "slope_cm-1_per_GPa": 7.5, "kinetic_energy_and_motion": "K 75%, O 21%"}, {"frequency_cm-1": 103, "symmetry": "Au", "allowed_in": "infrared", "gruneisen_parameter": 2.9, "slope_cm-1_per_GPa": 10.1, "kinetic_energy_and_motion": "O 49%, K 46%"}, {"frequency_cm-1": 105, "symmetry": "Bg", "allowed_in": "Raman", "gruneisen_parameter": 3.1, "slope_cm-1_per_GPa": 10.8, "kinetic_energy_and_motion": "K 79%, O 15%"}, {"frequency_cm-1": 107, "symmetry": "Au", "allowed_in": "infrared", "gruneisen_parameter": 2.4, "slope_cm-1_per_GPa": 8.5, "kinetic_energy_and_motion": "K 73%, O 17%"}, {"frequency_cm-1": 108, "symmetry": "Bu", "allowed_in": "infrared", "gruneisen_parameter": 3.3, "slope_cm-1_per_GPa": 12.2, "kinetic_energy_and_motion": "K 59%, O 33%"}, {"frequency_cm-1": 110, "symmetry": "Ag", "allowed_in": "Raman", "gruneisen_parameter": 3.0, "slope_cm-1_per_GPa": 11.0, "kinetic_energy_and_motion": "K 68%, O 23%"}, {"frequency_cm-1": 110, "symmetry": "Au", "allowed_in": "infrared", "gruneisen_parameter": 1.9, "slope_cm-1_per_GPa": 6.9, "kinetic_energy_and_motion": "O 45%, K 39%"}, {"frequency_cm-1": 115, "symmetry": "Ag", "allowed_in": "Raman", "gruneisen_parameter": 1.9, "slope_cm-1_per_GPa": 7.3, "kinetic_energy_and_motion": "K 53%, O 23%, Mo 23%"}, {"frequency_cm-1": 116, "symmetry": "Bg", "allowed_in": "Raman", "gruneisen_parameter": 2.8, "slope_cm-1_per_GPa": 10.8, "kinetic_energy_and_motion": "K 77%"}, {"frequency_cm-1": 116, "symmetry": "Bu", "allowed_in": "infrared", "gruneisen_parameter": 2.4, "slope_cm-1_per_GPa": 9.3, "kinetic_energy_and_motion": "K 56%, O 28%, Mo 16%"}, {"frequency_cm-1": 117, "symmetry": "Au", "allowed_in": "infrared", "gruneisen_parameter": 2.0, "slope_cm-1_per_GPa": 8.1, "kinetic_energy_and_motion": "O 84%; turns MoO₄ groups"}, {"frequency_cm-1": 118, "symmetry": "Ag", "allowed_in": "Raman", "gruneisen_parameter": 1.8, "slope_cm-1_per_GPa": 7.2, "kinetic_energy_and_motion": "O 44%, K 38%, Mo 18%"}, {"frequency_cm-1": 126, "symmetry": "Bg", "allowed_in": "Raman", "gruneisen_parameter": 2.1, "slope_cm-1_per_GPa": 8.8, "kinetic_energy_and_motion": "O 55%, K 23%, Mo 22%"}, {"frequency_cm-1": 138, "symmetry": "Au", "allowed_in": "infrared", "gruneisen_parameter": 2.2, "slope_cm-1_per_GPa": 10.4, "kinetic_energy_and_motion": "K 73%, O 15%"}, {"frequency_cm-1": 144, "symmetry": "Ag", "allowed_in": "Raman", "gruneisen_parameter": 2.2, "slope_cm-1_per_GPa": 10.6, "kinetic_energy_and_motion": "K 61%, O 24%, Mo 15%"}, {"frequency_cm-1": 150, "symmetry": "Bu", "allowed_in": "infrared", "gruneisen_parameter": 1.9, "slope_cm-1_per_GPa": 9.7, "kinetic_energy_and_motion": "O 45%, K 45%"}, {"frequency_cm-1": 160, "symmetry": "Bg", "allowed_in": "Raman", "gruneisen_parameter": 1.8, "slope_cm-1_per_GPa": 9.6, "kinetic_energy_and_motion": "O 49%, K 41%"}, {"frequency_cm-1": 172, "symmetry": "Au", "allowed_in": "infrared", "gruneisen_parameter": 1.62, "slope_cm-1_per_GPa": 9.3, "kinetic_energy_and_motion": "K 73%"}, {"frequency_cm-1": 173, "symmetry": "Bg", "allowed_in": "Raman", "gruneisen_parameter": 1.52, "slope_cm-1_per_GPa": 8.8, "kinetic_energy_and_motion": "K 87%"}, {"frequency_cm-1": 176, "symmetry": "Bu", "allowed_in": "infrared", "gruneisen_parameter": 2.01, "slope_cm-1_per_GPa": 11.9, "kinetic_energy_and_motion": "Na 60%, K 26%"}, {"frequency_cm-1": 182, "symmetry": "Ag", "allowed_in": "Raman", "gruneisen_parameter": 2.03, "slope_cm-1_per_GPa": 12.4, "kinetic_energy_and_motion": "K 74%, O 19%"}, {"frequency_cm-1": 183, "symmetry": "Au", "allowed_in": "infrared", "gruneisen_parameter": 1.6, "slope_cm-1_per_GPa": 9.8, "kinetic_energy_and_motion": "Na 85%"}, {"frequency_cm-1": 185, "symmetry": "Bu", "allowed_in": "infrared", "gruneisen_parameter": 1.71, "slope_cm-1_per_GPa": 10.6, "kinetic_energy_and_motion": "Na 47%, K 32%, O 17%"}, {"frequency_cm-1": 203, "symmetry": "Bu", "allowed_in": "infrared", "gruneisen_parameter": 2.13, "slope_cm-1_per_GPa": 14.5, "kinetic_energy_and_motion": "Na 90%"}, {"frequency_cm-1": 204, "symmetry": "Au", "allowed_in": "infrared", "gruneisen_parameter": 2.09, "slope_cm-1_per_GPa": 14.3, "kinetic_energy_and_motion": "Na 92%"}, {"frequency_cm-1": 210, "symmetry": "Bu", "allowed_in": "infrared", "gruneisen_parameter": 2.17, "slope_cm-1_per_GPa": 15.3, "kinetic_energy_and_motion": "Na 78%"}, {"frequency_cm-1": 218, "symmetry": "Au", "allowed_in": "infrared", "gruneisen_parameter": 1.8, "slope_cm-1_per_GPa": 13.2, "kinetic_energy_and_motion": "Na 76%"}, {"frequency_cm-1": 297, "symmetry": "Bg", "allowed_in": "Raman", "gruneisen_parameter": 0.04, "slope_cm-1_per_GPa": 0.4, "kinetic_energy_and_motion": "O 83%, Mo 16%; bends MoO₄ groups"}, {"frequency_cm-1": 302, "symmetry": "Bu", "allowed_in": "infrared", "gruneisen_parameter": 0.08, "slope_cm-1_per_GPa": 0.8, "kinetic_energy_and_motion": "O 87%; bends MoO₄ groups"}, {"frequency_cm-1": 305, "symmetry": "Au", "allowed_in": "infrared", "gruneisen_parameter": 0.04, "slope_cm-1_per_GPa": 0.4, "kinetic_energy_and_motion": "O 99%; bends MoO₄ groups"}, {"frequency_cm-1": 305, "symmetry": "Ag", "allowed_in": "Raman", "gruneisen_parameter": -0.1, "slope_cm-1_per_GPa": -1.0, "kinetic_energy_and_motion": "O 89%; bends MoO₄ groups"}, {"frequency_cm-1": 311, "symmetry": "Ag", "allowed_in": "Raman", "gruneisen_parameter": -0.06, "slope_cm-1_per_GPa": -0.6, "kinetic_energy_and_motion": "O 95%; bends MoO₄ groups"}, {"frequency_cm-1": 311, "symmetry": "Au", "allowed_in": "infrared", "gruneisen_parameter": -0.02, "slope_cm-1_per_GPa": -0.2, "kinetic_energy_and_motion": "O 90%; bends MoO₄ groups"}, {"frequency_cm-1": 316, "symmetry": "Bu", "allowed_in": "infrared", "gruneisen_parameter": 0.21, "slope_cm-1_per_GPa": 2.2, "kinetic_energy_and_motion": "O 95%; bends MoO₄ groups"}, {"frequency_cm-1": 322, "symmetry": "Bg", "allowed_in": "Raman", "gruneisen_parameter": 0.19, "slope_cm-1_per_GPa": 2.1, "kinetic_energy_and_motion": "O 98%; bends MoO₄ groups"}, {"frequency_cm-1": 327, "symmetry": "Ag", "allowed_in": "Raman", "gruneisen_parameter": 0.19, "slope_cm-1_per_GPa": 2.1, "kinetic_energy_and_motion": "O 89%; bends MoO₄ groups"}, {"frequency_cm-1": 328, "symmetry": "Au", "allowed_in": "infrared", "gruneisen_parameter": 0.2, "slope_cm-1_per_GPa": 2.2, "kinetic_energy_and_motion": "O 86%; bends MoO₄ groups"}, {"frequency_cm-1": 329, "symmetry": "Bu", "allowed_in": "infrared", "gruneisen_parameter": 0.37, "slope_cm-1_per_GPa": 4.0, "kinetic_energy_and_motion": "O 89%; bends MoO₄ groups"}, {"frequency_cm-1": 331, "symmetry": "Bg", "allowed_in": "Raman", "gruneisen_parameter": 0.38, "slope_cm-1_per_GPa": 4.2, "kinetic_energy_and_motion": "O 91%; bends MoO₄ groups"}, {"frequency_cm-1": 340, "symmetry": "Au", "allowed_in": "infrared", "gruneisen_parameter": 0.25, "slope_cm-1_per_GPa": 2.9, "kinetic_energy_and_motion": "O 82%, Mo 18%; bends MoO₄ groups"}, {"frequency_cm-1": 343, "symmetry": "Bu", "allowed_in": "infrared", "gruneisen_parameter": 0.32, "slope_cm-1_per_GPa": 3.6, "kinetic_energy_and_motion": "O 82%, Mo 17%; bends MoO₄ groups"}, {"frequency_cm-1": 345, "symmetry": "Ag", "allowed_in": "Raman", "gruneisen_parameter": 0.33, "slope_cm-1_per_GPa": 3.8, "kinetic_energy_and_motion": "O 87%; bends MoO₄ groups"}, {"frequency_cm-1": 349, "symmetry": "Bg", "allowed_in": "Raman", "gruneisen_parameter": 0.37, "slope_cm-1_per_GPa": 4.4, "kinetic_energy_and_motion": "O 85%; bends MoO₄ groups"}, {"frequency_cm-1": 355, "symmetry": "Bu", "allowed_in": "infrared", "gruneisen_parameter": 0.29, "slope_cm-1_per_GPa": 3.5, "kinetic_energy_and_motion": "O 80%, Mo 19%; bends MoO₄ groups"}, {"frequency_cm-1": 356, "symmetry": "Bg", "allowed_in": "Raman", "gruneisen_parameter": 0.34, "slope_cm-1_per_GPa": 4.1, "kinetic_energy_and_motion": "O 84%, Mo 16%; bends MoO₄ groups"}, {"frequency_cm-1": 363, "symmetry": "Ag", "allowed_in": "Raman", "gruneisen_parameter": 0.38, "slope_cm-1_per_GPa": 4.7, "kinetic_energy_and_motion": "O 82%, Mo 16%; bends MoO₄ groups"}, {"frequency_cm-1": 371, "symmetry": "Au", "allowed_in": "infrared", "gruneisen_parameter": 0.46, "slope_cm-1_per_GPa": 5.7, "kinetic_energy_and_motion": "O 83%; bends MoO₄ groups"}, {"frequency_cm-1": 826, "symmetry": "Bg", "allowed_in": "Raman", "gruneisen_parameter": 0.2, "slope_cm-1_per_GPa": 5.6, "kinetic_energy_and_motion": "O 80%, Mo 20%; stretches Mo–O antisymmetrically"}, {"frequency_cm-1": 827, "symmetry": "Ag", "allowed_in": "Raman", "gruneisen_parameter": 0.2, "slope_cm-1_per_GPa": 5.5, "kinetic_energy_and_motion": "O 80%, Mo 20%; stretches Mo–O antisymmetrically"}, {"frequency_cm-1": 833, "symmetry": "Bg", "allowed_in": "Raman", "gruneisen_parameter": 0.23, "slope_cm-1_per_GPa": 6.4, "kinetic_energy_and_motion": "O 79%, Mo 21%; stretches Mo–O antisymmetrically"}, {"frequency_cm-1": 834, "symmetry": "Bu", "allowed_in": "infrared", "gruneisen_parameter": 0.18, "slope_cm-1_per_GPa": 5.1, "kinetic_energy_and_motion": "O 81%, Mo 19%; stretches Mo–O antisymmetrically"}, {"frequency_cm-1": 835, "symmetry": "Ag", "allowed_in": "Raman", "gruneisen_parameter": 0.23, "slope_cm-1_per_GPa": 6.6, "kinetic_energy_and_motion": "O 79%, Mo 21%; stretches Mo–O antisymmetrically"}, {"frequency_cm-1": 835, "symmetry": "Au", "allowed_in": "infrared", "gruneisen_parameter": 0.19, "slope_cm-1_per_GPa": 5.2, "kinetic_energy_and_motion": "O 80%, Mo 20%; stretches Mo–O antisymmetrically"}, {"frequency_cm-1": 840, "symmetry": "Bu", "allowed_in": "infrared", "gruneisen_parameter": 0.21, "slope_cm-1_per_GPa": 5.9, "kinetic_energy_and_motion": "O 80%, Mo 20%; stretches Mo–O antisymmetrically"}, {"frequency_cm-1": 845, "symmetry": "Au", "allowed_in": "infrared", "gruneisen_parameter": 0.21, "slope_cm-1_per_GPa": 6.1, "kinetic_energy_and_motion": "O 79%, Mo 21%; stretches Mo–O antisymmetrically"}, {"frequency_cm-1": 867, "symmetry": "Bu", "allowed_in": "infrared", "gruneisen_parameter": 0.19, "slope_cm-1_per_GPa": 5.6, "kinetic_energy_and_motion": "O 81%, Mo 19%; stretches Mo–O antisymmetrically"}, {"frequency_cm-1": 880, "symmetry": "Ag", "allowed_in": "Raman", "gruneisen_parameter": 0.12, "slope_cm-1_per_GPa": 3.6, "kinetic_energy_and_motion": "O 79%, Mo 21%; stretches Mo–O antisymmetrically"}, {"frequency_cm-1": 883, "symmetry": "Au", "allowed_in": "infrared", "gruneisen_parameter": 0.13, "slope_cm-1_per_GPa": 3.9, "kinetic_energy_and_motion": "O 79%, Mo 21%; stretches Mo–O antisymmetrically"}, {"frequency_cm-1": 914, "symmetry": "Bg", "allowed_in": "Raman", "gruneisen_parameter": 0.23, "slope_cm-1_per_GPa": 7.0, "kinetic_energy_and_motion": "O 96%; stretches Mo–O"}, {"frequency_cm-1": 917, "symmetry": "Ag", "allowed_in": "Raman", "gruneisen_parameter": 0.19, "slope_cm-1_per_GPa": 5.9, "kinetic_energy_and_motion": "O 100%; stretches Mo–O symmetrically"}, {"frequency_cm-1": 917, "symmetry": "Au", "allowed_in": "infrared", "gruneisen_parameter": 0.2, "slope_cm-1_per_GPa": 6.0, "kinetic_energy_and_motion": "O 100%; stretches Mo–O symmetrically"}, {"frequency_cm-1": 920, "symmetry": "Bu", "allowed_in": "infrared", "gruneisen_parameter": 0.18, "slope_cm-1_per_GPa": 5.4, "kinetic_energy_and_motion": "O 99%; stretches Mo–O symmetrically"}, {"frequency_cm-1": 936, "symmetry": "Bg", "allowed_in": "Raman", "gruneisen_parameter": 0.15, "slope_cm-1_per_GPa": 4.6, "kinetic_energy_and_motion": "O 85%, Mo 15%; stretches Mo–O antisymmetrically"}], "bulk_modulus_GPa": 30, "percent_change_of_axes_for_1_percent_of_volume": {"a": 0.48, "b": 0.24, "c": 0.28}}, "ground_state": {"method": "r²SCAN", "program": "dft", "energy_above_hull_meV_per_atom": 1, "magnetic_order": "none"}, "notes_on_the_results": {"notes": ["The lines at 51, 62 and 66 cm⁻¹ move too unevenly on the two sides to have a single slope. Squeezing and stretching give Grüneisen parameters of 6.03 and 2.33 at 51 cm⁻¹; 5.39 and 1.23 at 62 cm⁻¹; 3.87 and 1.22 at 66 cm⁻¹. Any other figure for such a line is the mean of the two sides', and counts as no value.", "A separate calculation of its harmonic spectrum, by frozen waves, found no imaginary mode at its own wavevectors."]}, "run_times": {"this_property": ["r²SCAN relaxation in a fixed cell, 9 runs (28 atoms, 98 k-points): from 24 s (3 steps) to 84 s (5 steps) on 16 vCPUs (Intel Xeon), summing to 7.5 min.", "r²SCAN DFPT Γ-point phonons with their ground state, 3 runs (28 atoms, 24 k-points): 32 to 97 s each on 16 vCPUs, summing to 3.3 min.", "Together these used 2.9 vCPU-hours."]}}